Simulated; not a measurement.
{"formula": "PtTeS", "space_group": "C2/m", "property": "orbital make-up of the electronic states", "method": {"name": "r²SCAN+rVV10, with Löwdin's projections of the states", "program": "our DFT code", "known_error": "In our tests on 61 crystals, our DFT code and VASP agreed within 0.05 eV on a centre and 1 point on a share nine times in ten, but another choice of orbitals often changes a share by 10 to 60% of itself, and typically moves a centre by 0.1 eV, or by 0.3 for an early metal's d and 0.7 for a metal's p."}, "notes": ["Our DFT code projects the states on free atoms' orbitals, made orthogonal by Löwdin's method, and our own script averages over energy, so counts and shares are approximate.", "A shell's centre is the mean energy of the middle 80% of its filled states, over all its element's atoms, and its marks are the means around their 10% and 90% points. Its count includes its share of the bonds, so a formally empty shell has one too.", "Energies are from the Fermi level, and states are counted down to −12 eV, or −17 for Te 5s, Te 5p and S 3p. A shell may have gaps between its marks, so its centre is a mean and needn't be a level. Weight in a distant band can pull a mark far out, and the centre too.", "Densities of states are of both spins, and are converged to about 5%, except beside narrow peaks and in dips. Those at the Fermi level are averaged over about 0.1 eV, so beside a steep edge they take in its tail.", "The rest of the states lies in shells that aren't named, such as most elements' outer s, or in no orbital, as between the atoms. Most metals' empty p shells aren't projected on, so their neighbours' counts and shares take in part of that weight.", "These states are calculated without spin–orbit coupling, which would split Pt 5d and Te 5p."], "values": {"filled_shells": {"Pt 5d": {"electrons_per_atom": 8.5, "centre_eV": -4.56, "lower_mark_eV": -6.5, "upper_mark_eV": -2.5}, "Te 5s": {"electrons_per_atom": 1.9, "centre_eV": -12.19, "lower_mark_eV": -13.5, "upper_mark_eV": -6.7}, "Te 5p": {"electrons_per_atom": 3.9, "centre_eV": -4.16, "lower_mark_eV": -7.0, "upper_mark_eV": -1.4}, "S 3p": {"electrons_per_atom": 4.5, "centre_eV": -4.11, "lower_mark_eV": -6.8, "upper_mark_eV": -1.3}}, "states_at_the_fermi_level_per_eV_per_atom": 0.19, "mean_states_per_eV_per_atom_in_ranges_from_the_fermi_level": {"−1.5 to 0 eV": 0.28, "−0.3 to 0 eV": 0.12, "0 to 0.3 eV": 0.35, "0 to 1.5 eV": 0.58}, "shares_at_the_fermi_level_percent": {"S 3p": 31, "Pt 5d": 30, "Te 5p": 30, "Te 5s": 3, "the rest": 6}, "states_at_the_fermi_level_per_eV_per_atom_of_its_element": {"Pt 5d": 0.17, "Te 5s": 0.015, "Te 5p": 0.17, "S 3p": 0.18}}, "structure": {"cell": {"a": 12.067, "b": 3.815, "c": 6.567, "beta": 120.87}, "sites": [["Pt", "4i", 0.2496, 0, 0.2639], ["Te", "4i", 0.1166, 0, 0.7922], ["S", "4i", 0.3671, 0, 0.6954]], "relaxed_in": "r²SCAN+rVV10", "starting_structure": "a calculated one from the Alexandria database"}, "ground_state": {"method": "r²SCAN+rVV10", "program": "our DFT code", "energy_above_hull_meV_per_atom": 36, "magnetic_order": "none"}, "notes_on_the_results": {"notes": ["Within 1.5 eV of the Fermi level the density of states, per eV and atom and averaged over about 0.1 eV, is highest (0.75) at the upper end of that range. Within 1.5 eV of the Fermi level it is lowest (0.11) at −0.20 eV."]}, "run_times": {"this_property": ["Our DFT code, r²SCAN+rVV10 single point with density of states (6 atoms, 10×10×10 k-mesh, 18×18×18 k-mesh for the density of states): 48 s on 16 vCPUs (AMD EPYC)."]}}